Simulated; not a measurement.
{"series": "Exchange of Cl in SiCl3Z with H2O, in the gas", "what_changes": "the ligand Z, which stays", "about": "These values are gathered from the members' own records, and the series may have further members that aren't given here. A pair of members is compared in the methods that have both. The methods disagree on it if two put it in opposite orders, each by more than any stated margin, and it's otherwise too close to tell if one is within that margin. Signs are counted likewise. A percentage is null where the mean size is within the margin. Agreement between methods doesn't show that they're right.", "quantities": [{"quantity": "the reaction's enthalpy at 298 K, in kJ/mol", "methods_and_checks": ["Single points, in Gaussian bases, on PBE0-D3(BJ) structures, with shared vibrational and spin–orbit terms. CCSD(T) is in a triple-zeta basis, with MP2's correction to quadruple zeta. A member may never have been made. The check that follows covers only the members that are marked as within it. On 30 measured exchange enthalpies (nearly all the mean, per ligand, of replacing all of a centre's halides, methyls or hydrides with HF or water), ωB97M-V is off by a mean of 5 kJ/mol (11%), and passes the marks that were set beforehand."], "members": [{"member": "SiHCl3 (Z = H)", "note": "It's within the check.", "ωB97M-V": -17.9, "PBE0-D3(BJ)": -12.4, "r²SCAN-D4": -18.3, "ωB97M(2)": -18.8, "CCSD(T)": -19.7}, {"member": "SiMeCl3 (Z = Me)", "note": "It's within the check.", "ωB97M-V": -16.9, "PBE0-D3(BJ)": -11.4, "r²SCAN-D4": -17.7, "ωB97M(2)": -17.5, "CCSD(T)": -18.7}, {"member": "Si(nPr)Cl3 (Z = nPr, propyl)", "note": "It's within the check.", "ωB97M-V": -15.7, "PBE0-D3(BJ)": -10.0, "r²SCAN-D4": -16.3, "ωB97M(2)": -15.9, "CCSD(T)": -17.2}, {"member": "Si(SiCl3)Cl3 (Z = SiCl3, trichlorosilyl)", "note": "It's within the check.", "ωB97M-V": -13.8, "PBE0-D3(BJ)": -7.8, "r²SCAN-D4": -13.9, "ωB97M(2)": -14.5, "CCSD(T)": -15.7}, {"member": "SiCl4 (Z = Cl)", "note": "It's within the check.", "ωB97M-V": -20.3, "PBE0-D3(BJ)": -14.8, "r²SCAN-D4": -21.3, "ωB97M(2)": -21.2, "CCSD(T)": -22.4}], "agreement": {"margin": 4.0, "all methods": {"on_each_member's_sign": {"agree": 5, "disagree": 0}, "on_each_pair's_order": {"agree": 2, "disagree": 0, "too_close_to_tell": 8}}, "PBE0-D3(BJ) against ωB97M-V": {"on_each_member's_sign": {"agree": 5, "disagree": 0}, "on_each_pair's_order": {"agree": 3, "disagree": 0, "too_close_to_tell": 7}, "mean_difference": 5.64, "mean_absolute_difference_as_percent_of_the_mean_size": 33.3, "mean_absolute_difference_in_changes_between_members_as_percent_of_their_mean_size": null}, "r²SCAN-D4 against ωB97M-V": {"on_each_member's_sign": {"agree": 5, "disagree": 0}, "on_each_pair's_order": {"agree": 3, "disagree": 0, "too_close_to_tell": 7}, "mean_difference": -0.58, "mean_absolute_difference_as_percent_of_the_mean_size": 3.4, "mean_absolute_difference_in_changes_between_members_as_percent_of_their_mean_size": null}, "ωB97M(2) against ωB97M-V": {"on_each_member's_sign": {"agree": 5, "disagree": 0}, "on_each_pair's_order": {"agree": 3, "disagree": 0, "too_close_to_tell": 7}, "mean_difference": -0.66, "mean_absolute_difference_as_percent_of_the_mean_size": 3.9, "mean_absolute_difference_in_changes_between_members_as_percent_of_their_mean_size": null}, "CCSD(T) against ωB97M-V": {"on_each_member's_sign": {"agree": 5, "disagree": 0}, "on_each_pair's_order": {"agree": 2, "disagree": 0, "too_close_to_tell": 8}, "mean_difference": -1.82, "mean_absolute_difference_as_percent_of_the_mean_size": 10.8, "mean_absolute_difference_in_changes_between_members_as_percent_of_their_mean_size": null}}}, {"quantity": "the saddle point's enthalpy over the separate reactants at 298 K, in kJ/mol", "methods_and_checks": ["Single points, in Gaussian bases, on PBE0-D3(BJ) structures, with shared vibrational and spin–orbit terms. CCSD(T) is in a triple-zeta basis, with MP2's correction to quadruple zeta. A member may never have been made. The check that follows covers only the members that are marked as within it. A check on 9 measured activation energies (of β-hydride elimination from alkyls of B, Al and Ga, and of the decay of SiH4, Si2H6 and GeH4) missed its marks, as only 5 gave a saddle in PBE0. With ωB97M-V added for such saddles, 9 of the same cases give one, and ωB97M-V is off by a mean of 10 kJ/mol (6.3%), and most on Si2H6, whose saddle lies under its products. Its changes between like molecules are 83% off, and too few are clear for a verdict. Any complex of the two reactants isn't calculated here. Where a Lewis acid meets a base such as NH3 or H2O, the barrier from their complex can be higher by 100 kJ/mol or more."], "members": [{"member": "SiHCl3 (Z = H)", "ωB97M-V": 69.9, "PBE0-D3(BJ)": 64.9, "r²SCAN-D4": 60.7, "ωB97M(2)": 76.5, "CCSD(T)": 79.4}, {"member": "SiMeCl3 (Z = Me)", "ωB97M-V": 74.4, "PBE0-D3(BJ)": 71.3, "r²SCAN-D4": 67.6, "ωB97M(2)": 81.1, "CCSD(T)": 84.1}, {"member": "Si(nPr)Cl3 (Z = nPr, propyl)", "ωB97M-V": 72.6, "PBE0-D3(BJ)": 70.2, "r²SCAN-D4": 66.4, "ωB97M(2)": 79.2, "CCSD(T)": 82.2}, {"member": "Si(SiCl3)Cl3 (Z = SiCl3, trichlorosilyl)", "ωB97M-V": 61.2, "PBE0-D3(BJ)": 58.5, "r²SCAN-D4": 54.3, "ωB97M(2)": 68.6, "CCSD(T)": 72.2}, {"member": "SiCl4 (Z = Cl)", "ωB97M-V": 86.3, "PBE0-D3(BJ)": 81.1, "r²SCAN-D4": 76.5, "ωB97M(2)": 93.2, "CCSD(T)": 95.9}], "agreement": {"margin": 4.0, "all methods": {"on_each_member's_sign": {"agree": 5, "disagree": 0}, "on_each_pair's_order": {"agree": 8, "disagree": 0, "too_close_to_tell": 2}}, "PBE0-D3(BJ) against ωB97M-V": {"on_each_member's_sign": {"agree": 5, "disagree": 0}, "on_each_pair's_order": {"agree": 8, "disagree": 0, "too_close_to_tell": 2}, "mean_difference": -3.68, "mean_absolute_difference_as_percent_of_the_mean_size": 5.0, "mean_absolute_difference_in_changes_between_members_as_percent_of_their_mean_size": 14.4}, "r²SCAN-D4 against ωB97M-V": {"on_each_member's_sign": {"agree": 5, "disagree": 0}, "on_each_pair's_order": {"agree": 8, "disagree": 0, "too_close_to_tell": 2}, "mean_difference": -7.78, "mean_absolute_difference_as_percent_of_the_mean_size": 10.7, "mean_absolute_difference_in_changes_between_members_as_percent_of_their_mean_size": 17.6}, "ωB97M(2) against ωB97M-V": {"on_each_member's_sign": {"agree": 5, "disagree": 0}, "on_each_pair's_order": {"agree": 8, "disagree": 0, "too_close_to_tell": 2}, "mean_difference": 6.84, "mean_absolute_difference_as_percent_of_the_mean_size": 9.4, "mean_absolute_difference_in_changes_between_members_as_percent_of_their_mean_size": 3.5}, "CCSD(T) against ωB97M-V": {"on_each_member's_sign": {"agree": 5, "disagree": 0}, "on_each_pair's_order": {"agree": 8, "disagree": 0, "too_close_to_tell": 2}, "mean_difference": 9.88, "mean_absolute_difference_as_percent_of_the_mean_size": 13.6, "mean_absolute_difference_in_changes_between_members_as_percent_of_their_mean_size": 5.7}}}]}